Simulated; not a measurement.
{"material": "amorphous Si₅₃Al₂₉Ca₁₃Ti₅ oxide", "family": "silicate glasses and oxynitrides", "design": {"base": "Si", "second": "Al", "second_percent": 29, "third": "Ti", "third_percent": 5, "fourth": "Ca", "fourth_percent": 13, "nitrogen": 0}, "nominal_atomic_percent": {"Al": 10.64, "Ca": 4.77, "O": 63.3, "Si": 19.45, "Ti": 1.83}, "method": "One cell of this glass, which learned potentials quenched from the melt and DFT then relaxed. One cell's values scatter about the glass's. Springs kept the hot anions from pairing. So fast a quench leaves more disorder than a real glass has, and the composition may really crystallise or unmix. VASP then calculated the cells in r²SCAN+rVV10 at one k-point, without spin. A cell counts as relaxed if no force is over 0.15 eV/Å. A learned potential proposes how the ions follow a strain or a field, and directions in which it slides are pinned. That can leave one cell's modulus a fifth too high. The moduli are Voigt's averages, an upper bound. Neighbours are counted within 1.32 times the cation's usual distance to its three nearest anions, and their means are over the cations. The mean bond length averages each kind of bond's median. The formation energy is from the elements' crystals and molecules, whose runs had their own cutoff and k-meshes, with no correction. The electrons' responses are plain r²SCAN's. The spectrum is of independent electrons on a finer mesh, with the empty bands raised by HSE06's shift. Tauc's line is fitted where α is 30,000 to 200,000 per cm, and no gap is given where it ends well below the cells' lowest transitions. The index is at 633 nm, from ε∞ in a finite field, with that spectrum's dispersion.", "check_against_measurements": {"summary": "Against measurements on dense films and bulk glasses of oxides and oxynitrides, this method's mean error, and its root-mean-square error in a change, were: density 1% low and 5% (45 cases); Young's modulus 18% low and 21% (29 cases); index 1% high and 3% (34 cases); dielectric constant κ 3% low and 37% (76 cases); Tauc gap 13% low and 23% (31 cases, and 1 with no value). Over amorphous materials of all sorts, they were 1% high and 2% for 50 bond lengths, and 1% high and 13% for 53 coordination numbers. No formation energy or thermal conductivity was compared.", "properties": {"density": {"bar": "met", "least_change_taken_as_resolved": "12%"}, "Young's modulus": {"bar": "missed, with an error in a change of 21% (23% among films), against a bar of 11% and 64% for predicting no change", "least_change_taken_as_resolved": "26%"}, "refractive index": {"bar": "missed, with an error in a change of 4.1% among films, against a bar of 3.5% and 19% for predicting no change", "least_change_taken_as_resolved": "7%"}, "dielectric constant κ": {"bar": "missed, with an error in a change of 37% (45% among films), against a bar of 15% and 90% for predicting no change", "least_change_taken_as_resolved": "45%"}, "Tauc gap": {"bar": "missed, with an error in a change of 23%, against a bar of 9% and 39% for predicting no change", "least_change_taken_as_resolved": "26%"}, "mean bond length": {"bar": "missed, with an error in a change of 2.7% among films, against a bar of 2% and 22% for predicting no change", "least_change_taken_as_resolved": "4%"}, "mean coordination number": {"bar": "missed, with an error in a change of 13% (15% among films), against a bar of 10% and 69% for predicting no change", "least_change_taken_as_resolved": "17%"}}}, "atoms_in_the_cell": {"Al": 10, "Ca": 5, "O": 62, "Si": 19, "Ti": 2}, "density_g_per_cm3": 2.732, "youngs_modulus_gpa": 80.515, "mean_coordination": 4.444, "mean_bond_length_angstrom": 1.861, "formation_energy_ev_per_atom": -3.111, "static_dielectric_constant": 6.321, "refractive_index": 1.611, "tauc_gap_ev": 4.465, "bulk_modulus_gpa": 61.9, "shear_modulus_gpa": 31.372, "electronic_dielectric_constant": 2.555, "hse06_gap_between_levels_at_gamma_ev": 4.749, "failures": [], "structure_from_the_learned_potential": {"cubic_cell_side_angstrom": 10.857, "positions_angstrom": {"Al": [[7.009, 6.323, 4.956], [2.898, 9.796, 6.499], [5.819, 3.923, 4.704], [1.773, 2.971, 1.341], [3.077, 6.998, 7.973], [10.636, 9.739, 2.495], [9.552, 2.71, 0.62], [10.833, 0.611, 10.611], [4.51, 2.525, 9.152], [9.591, 4.082, 5.542]], "Ca": [[0.565, 6.248, 2.55], [8.498, 7.118, 0.847], [8.42, 10.619, 6.488], [5.471, 5.29, 8.179], [7.341, 1.202, 3.493]], "O": [[5.24, 2.597, 3.801], [2.18, 0.328, 7.24], [8.011, 10.04, 4.463], [5.899, 3.443, 9.951], [3.029, 2.12, 2.196], [7.062, 5.053, 1.095], [5.125, 1.774, 7.726], [0.796, 4.307, 8.594], [2.506, 6.106, 9.353], [10.506, 0.348, 3.492], [9.644, 3.547, 7.191], [6.339, 0.348, 10.271], [4.921, 5.699, 10.446], [2.354, 8.338, 10.839], [6.294, 3.712, 6.405], [0.191, 8.429, 9.307], [1.051, 8.588, 2.946], [1.214, 2.276, 4.574], [5.117, 5.554, 4.653], [9.083, 1.075, 0.035], [9.296, 5.687, 8.497], [4.941, 7.56, 1.412], [2.148, 8.421, 7.543], [2.746, 7.055, 4.284], [9.023, 8.991, 2.321], [0.283, 9.962, 0.659], [4.496, 9.196, 6.281], [8.645, 8.002, 7.429], [4.46, 10.018, 0.791], [10.791, 9.717, 7.12], [8.427, 3.001, 1.945], [6.395, 9.532, 2.509], [9.258, 5.529, 2.334], [6.886, 1.267, 5.657], [1.073, 3.984, 2.588], [7.687, 1.756, 8.013], [0.218, 4.757, 4.883], [10.552, 1.018, 6.207], [0.356, 2.005, 0.809], [2.058, 9.58, 5.036], [8.597, 10.086, 8.954], [10.733, 7.344, 0.739], [7.302, 4.596, 3.883], [6.576, 9.313, 7.791], [8.668, 5.769, 5.857], [0.213, 0.807, 8.912], [9.5, 3.613, 10.009], [2.168, 3.869, 10.805], [7.499, 7.724, 9.868], [3.488, 3.823, 8.57], [0.04, 7.041, 6.934], [2.825, 4.419, 4.56], [4.689, 7.539, 8.346], [7.415, 7.452, 3.739], [3.769, 9.19, 3.132], [2.608, 6.108, 1.55], [3.425, 5.974, 6.619], [3.93, 1.414, 10.345], [4.841, 3.905, 1.568], [6.287, 7.063, 6.407], [5.54, 1.37, 1.654], [9.402, 2.569, 4.559]], "Si": [[4.909, 9.032, 1.994], [9.34, 6.575, 7.153], [4.997, 0.569, 0.312], [0.596, 0.359, 7.414], [5.687, 4.51, 0.33], [5.488, 8.291, 7.136], [2.43, 8.624, 3.831], [0.519, 8.366, 7.745], [0.759, 8.419, 10.843], [7.801, 8.668, 8.684], [3.505, 5.822, 5.022], [10.033, 4.2, 8.607], [6.456, 2.117, 6.924], [10.649, 1.496, 4.626], [7.721, 8.973, 3.333], [1.351, 3.839, 4.177], [4.557, 2.51, 2.329], [8.033, 4.541, 2.351], [2.216, 4.476, 9.349]], "Ti": [[7.86, 0.784, 9.533], [3.512, 6.86, 0.377]]}}, "structure_relaxed_by_dft": {"cubic_cell_side_angstrom": 10.833, "positions_angstrom": {"Al": [[6.987, 6.306, 4.946], [2.894, 9.8, 6.492], [5.808, 3.904, 4.704], [1.77, 2.968, 1.34], [3.074, 6.998, 7.963], [10.617, 9.721, 2.476], [9.527, 2.698, 0.634], [10.811, 0.61, 10.59], [4.492, 2.509, 9.116], [9.557, 4.078, 5.525]], "Ca": [[0.566, 6.24, 2.549], [8.483, 7.083, 0.839], [8.416, 10.59, 6.479], [5.474, 5.285, 8.159], [7.307, 1.175, 3.48]], "O": [[5.218, 2.582, 3.802], [2.178, 0.358, 7.232], [8.008, 10.0, 4.462], [5.88, 3.417, 9.933], [3.012, 2.095, 2.193], [7.043, 5.033, 1.098], [5.118, 1.748, 7.701], [0.781, 4.283, 8.58], [2.49, 6.094, 9.326], [10.479, 0.351, 3.464], [9.595, 3.542, 7.173], [6.329, 0.327, 10.238], [4.908, 5.679, 10.411], [2.355, 8.32, 10.798], [6.283, 3.706, 6.408], [0.184, 8.404, 9.276], [1.059, 8.576, 2.929], [1.218, 2.27, 4.558], [5.117, 5.546, 4.645], [9.067, 1.055, 0.068], [9.276, 5.683, 8.49], [4.946, 7.531, 1.421], [2.148, 8.419, 7.525], [2.738, 7.047, 4.277], [9.011, 8.964, 2.302], [0.283, 9.93, 0.651], [4.483, 9.183, 6.264], [8.624, 7.991, 7.416], [4.443, 9.985, 0.792], [10.763, 9.711, 7.096], [8.392, 2.979, 1.948], [6.389, 9.524, 2.505], [9.251, 5.5, 2.329], [6.894, 1.272, 5.639], [1.074, 3.988, 2.582], [7.683, 1.752, 8.007], [0.217, 4.755, 4.883], [10.519, 1.033, 6.184], [0.361, 2.006, 0.805], [2.043, 9.574, 5.036], [8.597, 10.066, 8.945], [10.713, 7.309, 0.726], [7.284, 4.581, 3.879], [6.566, 9.312, 7.777], [8.635, 5.758, 5.844], [0.184, 0.827, 8.891], [9.45, 3.596, 9.994], [2.178, 3.863, 10.783], [7.468, 7.709, 9.856], [3.479, 3.812, 8.536], [0.038, 7.03, 6.901], [2.827, 4.412, 4.552], [4.684, 7.537, 8.343], [7.398, 7.423, 3.716], [3.776, 9.175, 3.142], [2.611, 6.1, 1.548], [3.433, 5.976, 6.611], [3.912, 1.394, 10.304], [4.819, 3.895, 1.571], [6.276, 7.055, 6.398], [5.526, 1.366, 1.64], [9.379, 2.58, 4.531]], "Si": [[4.906, 9.008, 1.996], [9.315, 6.562, 7.137], [4.984, 0.557, 0.301], [0.59, 0.383, 7.394], [5.67, 4.491, 0.333], [5.479, 8.284, 7.124], [2.426, 8.618, 3.831], [0.517, 8.356, 7.714], [0.757, 8.394, 10.808], [7.786, 8.658, 8.674], [3.505, 5.817, 5.014], [9.993, 4.185, 8.592], [6.456, 2.107, 6.915], [10.619, 1.5, 4.601], [7.714, 8.945, 3.32], [1.349, 3.836, 4.172], [4.539, 2.495, 2.33], [8.016, 4.521, 2.357], [2.208, 4.462, 9.321]], "Ti": [[7.859, 0.783, 9.524], [3.516, 6.851, 0.371]]}}, "run_times": ["melt and quench on the learned potential PET-MAD-S 1.6 (with VASP's single points, to correct its pressure), 6 runs (96 to 101 atoms): 7,523 to 9,959 s each on 4 vCPUs (AMD EPYC).", "r²SCAN+rVV10 relaxation in VASP, 6 runs (96 to 101 atoms): 307 to 896 s each on 16 vCPUs (AMD EPYC).", "r²SCAN response to a field in VASP, 4 runs (98 to 101 atoms): 1,435 to 2,311 s each on 16 vCPUs (AMD EPYC).", "r²SCAN+rVV10 force constants in VASP, 4 runs (98 to 101 atoms): 523 to 1,004 s each on 16 vCPUs (AMD EPYC, Intel Xeon).", "r²SCAN+rVV10 elastic constants in VASP, 6 runs (96 to 101 atoms): 723 to 2,056 s each on 16 vCPUs (AMD EPYC, Intel Xeon).", "HSE06 levels in VASP, 4 runs (98 to 101 atoms): 125 to 209 s each on 16 vCPUs (AMD EPYC, Intel Xeon).", "r²SCAN optical spectrum in VASP, 4 runs (98 to 101 atoms): 570 to 869 s each on 16 vCPUs (AMD EPYC, Intel Xeon).", "r²SCAN response to a field in VASP (again, by damped steps, as the Born charges had missed their sum rule), 2 runs (98 atoms): 1,581 to 3,052 s each on 16 vCPUs (AMD EPYC)."]}